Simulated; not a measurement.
{"formula": "SrScAsO", "space_group": "Pmc2_1", "property": "spontaneous polarisation and its reversal", "method": {"name": "r²SCAN, by the Berry phase along a path from a relaxed non-polar structure, at 0 K", "program": "The DFT code, with our own scripts for that structure, the path, the branch and the barrier", "known_error": "In our tests on 22 ferroelectric phases, the polarisation at 0 K was typically 28% from the one measured at finite temperature and usually too high, by half or more in all five with barriers under 5 meV per atom. At worst it was 6.6 times the measured one in SrBi₂Ta₂O₉ and 3.5 times in Sn₂P₂S₆, or 1.9 and 2.3 times other published values, which we took up only after seeing those misses. No measurement tests the barrier or the field."}, "notes": ["The polarisation is the change from the reference, a non-polar structure halfway to the reversed crystal, on the one branch that the Berry phase follows over 6 points of a path from there to the crystal, which are interpolated and not relaxed. It is the charge that this route carries, and one that moves other atoms, or turns whole molecules, can give another size or the opposite sign.", "The reference was relaxed with its symmetry held, and is given with its own axes, origin and order of sites.", "The ideal field comes from the path's steepest slope of the energy against the polarisation, with the whole crystal turning over at once. Real crystals switch at far lower fields, by moving the walls between domains, if they don't break down first.", "The search went on to far references, which take a large shear, or a shift of over 1.2 Å for some atom or 0.56 Å as a root mean square.", "References were sought only in the crystal's primitive cell. An antipolar order that needs a larger cell wasn't tried, and could lie far lower, even below the crystal.", "The remaining notes are on the crystal's structure and ground state.", "The gap in r²SCAN is typically 20 to 30% too narrow, by our tests."], "caution": "Some of these results are doubtful; see the notes after them.", "structure": {"cell": {"a": 4.547, "b": 6.989, "c": 6.239}, "sites": [["Sr", "2a", 0, 0.2118, 0], ["Sc", "2b", 0.5, 0.3942, 0.3922], ["As", "2a", 0, 0.238, 0.5073], ["O", "2b", 0.5, 0.3673, 0.0684]], "relaxed_in": "r²SCAN", "starting_structure": "a calculated one from the Open Quantum Materials Database"}, "values": {"spontaneous_polarisation_μC_per_cm2": 32.1, "switching_barrier_upper_bound_meV_per_atom": 22.8, "polar_well_depth_upper_bound_meV_per_atom": -7.7, "ideal_switching_field_upper_bound_MV_per_cm": 15.3, "its_components_along_the_axes_μC_per_cm2": {"c": 32.1}, "quanta_between_branches_μC_per_cm2": {"c": 50.4}, "shifts_along_the_polarisation_Å": {"Sr": -0.43, "Sc": 0.46, "As": -0.38, "O": 0.0}, "reference_band_gap_eV": 0.35, "reference_energy_above_the_crystal_meV_per_atom": -7.7, "reference_structure": {"space_group": "Pmma", "cell": {"a": 6.205, "b": 4.166, "c": 7.031}, "sites": [["Sr", "2e", 0.25, 0, 0.3466], ["Sc", "2b", 0, 0.5, 0], ["As", "2e", 0.25, 0, 0.8041], ["O", "2f", 0.25, 0.5, 0.1879]]}}, "ground_state": {"method": "r²SCAN", "program": "dft", "energy_above_hull_meV_per_atom": 126, "magnetic_order": "none"}, "notes_on_the_results": {"notes": ["The shifts of the crystal's sites run from the reference to the crystal, and are measured from the mean of the O atoms. The largest shift in any direction is 0.87 Å, of Sc.", "Barrier to reversal: at most 22.8 meV per atom, which is the rise out of the reference, since that lies lower. The crystal needs only 15.1 meV per atom, or less, to fall into it, over a hump at 38% of the way. The points between the two are interpolated and not relaxed, and another route could be easier.", "The path has a gap at every point that was calculated.", "Another reference, in space group Pmma, lies 231 meV per atom above the crystal. Its unrelaxed path's barrier is 231 meV per atom. By that route the polarisation would be 43.5 μC/cm² along −c, since other atoms end in other places, and so more or less charge is carried across the crystal.", "A far one, in space group Pmmm, lies 420 meV per atom above the crystal. It gives no polarisation, since it has no gap, or one under 0.15 eV, in r²SCAN (whose gaps are usually too narrow).", "A far one, in space group P4/mmm, lies 743 meV per atom above the crystal. It gives no polarisation, since it has no gap, or one under 0.15 eV, in r²SCAN (whose gaps are usually too narrow).", "The reference lies below the crystal, so the crystal is at best metastable."]}, "run_times": {"this_property": ["r²SCAN relaxation, 5 runs (8 atoms): from 9 s (108 k-points, 3 steps) to 14 s (48 k-points, 10 steps) on 4 vCPUs (AMD EPYC), summing to 55 s.", "r²SCAN relaxation, 3 runs (8 atoms): from 14 s (240 k-points, 5 steps) to 25 s (224 k-points, 6 steps) on 16 vCPUs (Intel Xeon), summing to 62 s.", "r²SCAN single point, 3 runs (8 atoms): from 9 s (200 k-points) to 12 s (490 k-points) on 4 vCPUs (AMD EPYC), summing to 31 s.", "r²SCAN single point with band energies (8 atoms, 144 k-points, bands at 145 k-points): 9 s on 16 vCPUs (Intel Xeon).", "r²SCAN single point with band energies, 3 runs (8 atoms): from 5 s (48 k-points, bands at 15 k-points) to 9 s (48 k-points, bands at 88 k-points) on 4 vCPUs (AMD EPYC), summing to 20 s.", "r²SCAN single point with Berry-phase polarisation, 12 runs (8 atoms): from 16 s to 39 s (both of those: 420 k-points) on 4 vCPUs, summing to 4.9 min.", "The learned potential PET-OMat, screening of polarisation-switching paths (8 atoms, 2 paths): 14 s on 4 vCPUs (AMD EPYC).", "Together these used 47 vCPU-minutes."]}}